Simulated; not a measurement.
{"formula": "Co2Pd4As3", "space_group": "Amm2", "property": "plasma frequency and Fermi velocity", "method": {"name": "r²SCAN", "program": "The DFT code and BoltzTraP2 26.3.1", "known_error": "In our tests on 28 metals, its plasma frequencies missed the measured ones by 13% in the median and were mostly too high, most of all in the magnets Fe and FeSn, at 1.7 and 2.6 times the measured."}, "notes": ["BoltzTraP2 interpolated the bands from 265 irreducible k-points. The sums over the Fermi surface are at 300 K, without spin–orbit coupling. The plasma frequency is Drude's, unscreened. All electrons are taken to have one mean free path λ, which isn't calculated. Correlations that make electrons heavier are left out.", "The remaining notes are on the crystal's structure and ground state.", "r²SCAN puts the magnetic metals Cr, Fe and Co too low in energy beside many of their compounds, so one that has been made can seem unstable, most of all where that element is among its competing phases."], "values": {"plasma_frequency_eV": 3.23, "rms_fermi_velocity_1e5_m_per_s": 4.21, "resistivity_times_mean_free_path_1e-16_ohm_m2": 21.3, "lowest_plasma_frequency_eV": 2.32, "highest_plasma_frequency_eV": 3.75, "resistivity_times_mean_free_path_along_best_axis_1e-16_ohm_m2": 15.4, "resistivity_times_mean_free_path_along_worst_axis_1e-16_ohm_m2": 39.2}, "structure": {"cell": {"a": 3.687, "b": 10.706, "c": 6.424}, "sites": [["Co", "4d", 0, 0.1291, 0], ["Pd", "2a", 0, 0, 0.3891], ["Pd", "2b", 0.5, 0, 0.7251], ["Pd", "4e", 0.5, 0.1994, 0.3347], ["As", "2b", 0.5, 0, 0.1056], ["As", "4d", 0, 0.1751, 0.6469]], "relaxed_in": "r²SCAN", "starting_structure": "a calculated one, made by putting other elements into a structure from the Materials Project or the Crystallography Open Database and relaxing it with the learned potential PET-OMat"}, "ground_state": {"method": "r²SCAN", "program": "dft", "energy_above_hull_meV_per_atom": 49, "magnetic_order": "none"}, "notes_on_the_results": {"notes": ["The plasma frequency is 3.75 eV along c, 3.44 along b and 2.32 along a, with a root mean square of 3.23. On their own k-mesh, these sums have 0.32 states per eV and atom at the Fermi level.", "The resistivity times λ is 15.4 × 10⁻¹⁶ Ω m² along c, 19.8 along b and 39.2 along a, with a harmonic mean of 21.3."]}, "run_times": {"this_property": ["r²SCAN single point with band energies (9 atoms, 336 k-points, bands at 100 k-points): 29 s on 4 vCPUs (AMD EPYC).", "r²SCAN single point with band energies, 2 runs (9 atoms, 336 k-points): 21 s (bands at 265 k-points) and 23 s (bands at 320 k-points) on 16 vCPUs (AMD EPYC).", "BoltzTraP2, band interpolation and Boltzmann transport, 2 runs (9 atoms, 6 bands): 4 s (100 irreducible k-points) and 4 s (265 irreducible k-points) on 4 vCPUs (AMD EPYC).", "Together these used 14 vCPU-minutes."]}}